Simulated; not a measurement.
{"formula": "Cs2KNbPo4", "space_group": "I-42m", "property": "refractive index and optical absorption", "method": {"name": "r²SCAN with spin–orbit coupling, by independent particles, with the shift that would give HSE06's gap without the coupling, and without excitons, local fields or phonons", "program": "dft", "known_error": "In our tests it missed 15 measured gaps of compounds of Tl, Pb or Bi by 0.4 eV on average, mostly too low, and eight refractive indices were 4% too high."}, "notes": ["Each transition is smeared by 0.1 eV, which limits how well an onset is placed.", "The remaining notes are on the crystal's structure and ground state.", "Nearly all the compounds of Po from which the hull is built are copies of like elements' compounds, so a missing competing phase is likelier than usual.", "The ground state's two gaps alone don't show whether spin–orbit coupling has inverted the bands.", "Without spin–orbit coupling, the gap in r²SCAN+rVV10 of a compound of Pb, Bi or Po can be far wider than the real one, as it is in PbTe and Bi₂Te₃.", "With spin–orbit coupling a gap in r²SCAN+rVV10 is usually too narrow, unless the bands are inverted, so it needn't be nearer the real one than the gap without."], "values": {"refractive_index_at_long_wavelengths": 2.6, "electronic_permittivity": 6.76, "refractive_index_at_589_nm": 2.7, "refractive_index_at_589_nm_by_polarisation": {"across c": 2.61, "along c": 2.87}, "birefringence_at_long_wavelengths": 0.041, "birefringence_at_589_nm": 0.257, "abbe_number": null, "onset_of_direct_absorption_at_1_per_μm_eV": 1.12, "onset_above_band_gap_eV": 0.03, "onset_of_direct_absorption_at_10_per_μm_eV": 1.77, "direct_absorption_at_589_nm_per_μm": 20, "efficiency_of_an_ideal_solar_cell_0.5_μm_thick_by_direct_absorption_percent": 31.7}, "structure": {"cell": {"a": 9.267, "c": 8.529}, "sites": [["Cs", "4c", 0, 0.5, 0], ["K", "2a", 0, 0, 0], ["Nb", "2b", 0, 0, 0.5], ["Po", "8i", 0.1693, 0.1693, 0.3163]], "relaxed_in": "r²SCAN+rVV10", "starting_structure": "a guess, made by putting other elements into another crystal's structure, with its cell estimated from like compounds, by learned potentials and a fit to DFT's volumes"}, "ground_state": {"method": "r²SCAN+rVV10", "program": "dft", "energy_above_hull_meV_per_atom": 31, "magnetic_order": "none"}, "notes_on_the_results": {"notes": ["Every transition is moved up by 0.36 eV, which without the coupling would make the least direct gap 1.51 eV, as in HSE06. The coupling narrows r²SCAN's least direct gap by 0.42 eV, to 0.73 eV, which the shift makes 1.10 eV. It narrows r²SCAN's band gap by 0.42 eV, and the same change turns the 1.51 eV in HSE06 into 1.10 eV.", "Some polarisation reaches 1 per μm at 1.10 eV, and at 1.21 eV all of them do, a spread of 0.11 eV. By axis, it is first reached at 1.10 eV across c and 1.21 eV along c.", "Up to 8 eV, the mean ε₂, smoothed by 0.1 eV, has peaks of 4.7 at 2.1 eV, 7.0 at 2.9 eV, 7.8 at 3.6 eV and 6.0 at 5.3 eV.", "Light of 589 nm lies above the direct gap, so the index there is the real part of a complex one, which we haven't tested and which can change fast with the wavelength. The mean index doesn't rise from 656 nm to 486, where it is 2.94 and 2.71, so it has no Abbe number.", "Sunlight (AM1.5G) offers 44.3 mA/cm² above the band gap of 1.10 eV, of which a film 500 nm thick on a mirror, with no reflection at its front, absorbs 42.9. With only the radiative loss of a perfect absorber with that gap, a film's efficiency would be 31.7%.", "Without the coupling, by the same functional and shift, absorption would reach 1 per μm at 1.53 eV, which is 0.02 eV above its band gap of 1.51 eV; the spread between polarisations would be 0.20 eV; at 589 nm the absorption would be 12 per μm and the index 3.05; a film's efficiency would be 30.8%."]}, "run_times": {"this_property": ["r²SCAN single point, 2 runs (8 atoms): 23 s (3×3×3 k-mesh) and 31 s (5×5×5 k-mesh) on 4 vCPUs (Intel Xeon).", "r²SCAN single point with band energies, 2 runs (8 atoms, 3×3×3 k-mesh): 26 s (bands at 3 k-points) and 51 s (bands at 37 k-points) on 4 vCPUs (Intel Xeon).", "HSE06 single point with band energies (8 atoms, 45 k-points, bands at 3 k-points): 73 s on 16 vCPUs (Intel Xeon).", "r²SCAN+SOC single point with band energies (8 atoms, 3×3×3 k-mesh, with a search for the band edges over many further k-points): 64 s on 16 vCPUs (AMD EPYC).", "r²SCAN+SOC single point with independent-particle optics (8 atoms, 5×5×5 k-mesh, 15×15×15 k-mesh for the optics, 132 empty bands): 32 min on 32 vCPUs (Intel Xeon).", "r²SCAN single point with independent-particle optics (8 atoms, 5×5×5 k-mesh, 15×15×15 k-mesh for the optics, 66 empty bands): 9.0 min on 16 vCPUs (Intel Xeon).", "r²SCAN single point with independent-particle optics (8 atoms, 45 k-points, 66 empty bands, k·p interpolation between the k-points): 4.8 min on 4 vCPUs (Intel Xeon).", "Together these used 20 vCPU-hours."]}}